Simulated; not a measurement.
{"formula": "SrS", "space_group": "Fm-3m", "property": "an error bar on a formation energy", "method": {"name": "BEEF-vdW's ensemble, starting from the crystal as relaxed in r²SCAN+rVV10", "program": "VASP 6.6.1", "settings": {"compare": "elements"}, "run_in": "BEEF-vdW", "as_run": ["Energies in BEEF-vdW, by VASP. Each spread is one standard deviation over its ensemble of functionals, with the structures and densities held.", "The crystal was relaxed again in BEEF-vdW, and its volume grew by 3.6%."], "by_quantity": ["formation energy: BEEF-vdW, with its ensemble's spread"], "in_general": "The crystal, its elements and competing phases are relaxed in BEEF-vdW, a trained functional with an ensemble of variants (Wellendorff et al., 2012). Of our 124 nonmagnetic compounds, 65% had a measured enthalpy within one spread. BEEF-vdW's formation enthalpies were 0.18 eV per atom too shallow for insulators, 0.12 for carbides, nitrides and borides, and about right for intermetallics. The spread misses errors that all variants share, as in NiO. VASP gives the energies, their parts, forces and stresses, and ASE makes the ensemble's members from the parts. Our own scripts step the structures to their minima, take differences between phases, and work out the members' spread and shares."}, "notes": ["Energies in BEEF-vdW, by VASP. Each spread is one standard deviation over its ensemble of functionals, with the structures and densities held.", "It wasn't set against any competing phase."], "values": {"formation_energy_in_BEEF-vdW_in_eV_per_atom": -2.263, "spread_of_the_formation_energy_over_BEEF-vdW's_ensemble_in_eV_per_atom": 0.233}, "structure": {"cell": {"a": 6.017}, "sites": [["Sr", "4a", 0, 0, 0], ["S", "4b", 0.5, 0.5, 0.5]], "relaxed_in": "r²SCAN+rVV10", "starting_structure": "a measured one from the Crystallography Open Database"}, "notes_on_the_results": {"notes": ["The crystal was relaxed again in BEEF-vdW, and its volume grew by 3.6%.", "Formation energy: −2.263 eV per atom, with a spread of 0.233, from fcc Sr (space group Fm-3m) and orthorhombic S₈ (space group Fddd)."], "on_the_method": {"uncertainty_of_the_calculation": {"formation energy": "0.23 eV per atom"}}}, "run_times": {"this_calculation": ["VASP, BEEF-vdW single point, 2 runs (2 atoms): 8 s (5×5×5 k-mesh, light settings) and 19 s (7×7×7 k-mesh) on 16 vCPUs.", "The learned potential PET-OMat, finite-difference Hessian to precondition DFT's relaxation (2 atoms): 8 s on 4 vCPUs (AMD EPYC).", "VASP, BEEF-vdW relaxation (2 atoms, 5×5×5 k-mesh, 3 steps): 37 s on 16 vCPUs (AMD EPYC).", "VASP, BEEF-vdW single point with its error ensemble, 2 runs: 16 s (1 atom, 2,000 k-points) and 17 s (2 atoms, 7×7×7 k-mesh) on 16 vCPUs.", "VASP, BEEF-vdW single point with its error ensemble (32 atoms, 32 k-points): 2.8 min on 32 vCPUs (AMD EPYC).", "Together these used 1.9 vCPU-hours."]}}